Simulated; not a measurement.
{"formula": "C6H14Cl2N8Sn", "space_group": "P2_1/c", "property": "relaxed structure and formation energy", "method": {"name": "r²SCAN+rVV10", "program": "dft", "known_error": "On molecular and organic crystals with hydrogen in our tests, none with a Hubbard U, it put 14 formation energies 0.1 eV per atom below their measured enthalpies, and made volumes 5% too small, on average. Its competing phases and elements may have used any of our builds. Put on one zero, their energies agreed within 0.13 meV per atom in nine of ten, but about one magnetic run in fifty ended in another state."}, "notes": ["The values with spin–orbit coupling rest on a further run, with no atom moved. All the others leave it out.", "The hull is built from a list of measured and predicted phases of these elements, in the same method. Most of those were relaxed by a learned potential and then loosely by DFT, which in a few left the potential's cell as it was.", "The formation energy leaves out zero-point energy, which matters with so much hydrogen, and in our tests those of compounds rich in N–H bonds lay 0.06 to 0.19 eV per atom below their measured enthalpies.", "The cohesive energy is relative to free atoms, and not to free molecules.", "An organic compound can lie far above the hull and still keep, since its bonds change only over high barriers.", "The groups are judged by their atoms' distances, and leave out bonds to metals.", "A label such as C1 counts that element's sites, in the structure's order.", "Our list of phases has no other structure of this formula, so none was compared.", "In a crystal of molecules, the gap in r²SCAN+rVV10 was typically 35 to 45% narrower than by G₀W₀ in our tests."], "structure": {"cell": {"a": 8.705, "b": 7.474, "c": 10.888, "beta": 112.2}, "sites": [["Sn", "2a", 0, 0, 0], ["C", "4e", 0.0222, 0.219, 0.4852], ["C", "4e", 0.2399, 0.0146, 0.8273], ["C", "4e", 0.4296, 0.6854, 0.4145], ["N", "4e", 0.2274, 0.5435, 0.437], ["N", "4e", 0.3484, 0.6697, 0.4933], ["N", "4e", 0.3656, 0.5718, 0.3096], ["N", "4e", 0.415, 0.5425, 0.2032], ["H", "4e", -0.0139, 0.1813, 0.3815], ["H", "4e", 0.058, 0.6543, 0.9717], ["H", "4e", 0.151, 0.1811, 0.54], ["H", "4e", 0.1657, 0.1171, 0.7618], ["H", "4e", 0.3808, 0.6514, 0.1412], ["H", "4e", 0.4583, 0.0341, 0.2598], ["H", "4e", 0.468, 0.2253, 0.5731], ["Cl", "4e", 0.1904, 0.0165, 0.249]], "relaxed_in": "r²SCAN+rVV10", "before_relaxation": {"source": "a measured one from the Crystallography Open Database", "space_group": "P2_1/c", "cell": {"a": 8.689, "b": 7.524, "c": 11.359, "beta": 109.86}, "sites": [["Sn", "2a", 0, 0, 0], ["C", "4e", 0.0258, 0.2236, 0.4833], ["C", "4e", 0.2429, 0.0039, 0.8305], ["C", "4e", 0.4281, 0.6909, 0.4115], ["N", "4e", 0.2263, 0.5498, 0.4344], ["N", "4e", 0.3468, 0.6748, 0.4882], ["N", "4e", 0.3676, 0.5813, 0.3118], ["N", "4e", 0.418, 0.5552, 0.2075], ["H", "4e", 0.0023, 0.1934, 0.3968], ["H", "4e", 0.049, 0.6624, 0.9851], ["H", "4e", 0.1359, 0.189, 0.5305], ["H", "4e", 0.1777, 0.0889, 0.7771], ["H", "4e", 0.388, 0.65, 0.155], ["H", "4e", 0.471, 0.051, 0.263], ["H", "4e", 0.4839, 0.2324, 0.5765], ["Cl", "4e", 0.1841, 0.0151, 0.2322]]}}, "values": {"formation_energy_eV_per_atom": -0.118, "energy_above_hull_meV_per_atom": 267, "cohesive_energy_eV_per_atom": 4.1, "band_gap_eV": 4.87, "gap_is_direct": false, "least_direct_gap_eV": 4.91, "density_g_per_cm3": 1.96, "volume_Å3_per_atom": 10.58, "magnetic_order": "none", "formation_energy_with_spin_orbit_eV_per_atom": -0.117, "band_gap_with_spin_orbit_eV": 4.86, "least_direct_gap_with_spin_orbit_eV": 4.91, "covalent_groups_of_non_metals_per_formula_unit": {"CH3": 2, "C2H4N4": 2}, "dimensions_of_bonding": 0, "is_polar": false, "nearest_neighbours_Å": {"N–H": 1.02, "C–H": 1.08, "C–N": 1.31, "Sn–C": 2.12, "H–Cl": 2.29}, "neighbours": {"Sn": "2 C at 2.12 Å (180° apart), 2 N at 2.35 Å and 2 Cl at 2.59 Å [SnC₂N₂Cl₂ octahedron]", "C1": "3 H at 1.09 Å and 1 Sn at 2.12 Å", "C2 and C3": "1 H at 1.08 Å and 2 N at 1.31 to 1.36 Å (N–C–N 109 to 110°)", "N1": "1 C at 1.31 Å, 1 N at 1.37 Å (C–N–N 109°) and 1 Sn at 2.35 Å", "N2": "1 C at 1.31 Å and 1 N at 1.37 Å (C–N–N 106°)", "N3": "2 C at 1.35 and 1.36 Å and 1 N at 1.40 Å", "N4": "2 H at 1.02 and 1.03 Å (108° apart) and 1 N at 1.40 Å", "H1, H2, H3, H4 and H7": "1 C at 1.08 to 1.09 Å", "H5": "1 N at 1.03 Å, facing 1 N at 2.03 Å (N–H···N 164°)", "H6": "1 N at 1.02 Å, facing 1 Cl at 2.29 Å (N–H···Cl 161°)", "Cl": "1 H at 2.29 Å (bonded to another atom) and 1 Sn at 2.59 Å"}, "lowest_mixture_of_other_formulas": [{"formula": "C3H6N6", "space_group": "P2_1/c", "share_of_atoms": 0.484, "formation_energy_eV_per_atom": -0.23}, {"formula": "NH4Cl", "space_group": "P-43m", "share_of_atoms": 0.387, "formation_energy_eV_per_atom": -0.706, "structure_is_from": "the Materials Project"}, {"formula": "C", "share_of_atoms": 0.097}, {"formula": "Sn", "share_of_atoms": 0.032}], "energy_above_that_mixture_meV_per_atom": 267}, "measured": ["Measured at an unlisted temperature: a = 8.689 Å, b = 7.524 Å, c = 11.359 Å and β = 109.86° (Zeitschrift für Kristallographie - New Crystal Structures 226, 115, 2011; COD 8103093). The relaxed volume is 6.1% smaller. In the measured cell, the relaxed fractional coordinates put every atom but H within 0.18 Å of its measured place, and every H within 0.28 Å. A measured place of H is often rough, above all where it was found with X-rays, which hardly see H and put it too near the atom that it is bonded to.", "Measured: volume 11.27 Å³/atom (293 K, diffraction)."], "notes_on_the_results": {"notes": ["DFT reaches this structure both by itself and after a learned potential has taken the relaxation's first steps. No distortion of lower symmetry was looked for, except any that an order of spins or orbitals brings, so the crystal may be unstable against one.", "Its volume ends 6% smaller than in the measured structure from which it began. The calculation leaves out thermal and zero-point expansion.", "The strongest bonds, judged by their lengths, form separate SnC₆N₈H₁₄Cl₂ groups, and the shortest contact between those is N–H at 2.03 Å. Between atoms other than H it is N–N at 3.03 Å.", "The formation energy is relative to grey Sn, graphite, N₂ molecules, H₂ molecules and Cl₂ molecules.", "The relaxed crystal is itself among the listed phases, and the Materials Project or the COD lists a sample in its space group.", "No moments survive from a start with parallel spins.", "The band gap is indirect, from the zone-boundary point k = (0, 0.5, 0.5) to Γ. The least direct gap lies at a point near k = (0, 0.29, 0.08). Here k is in the reciprocal axes of the conventional cell."]}, "run_times": {"relaxation_and_ground_state": ["The learned potential PET-MAD, first guess at the structure, which DFT may not use (62 atoms): 23 s on 4 vCPUs (Intel Xeon).", "r²SCAN+rVV10 single point, 3 runs (62 atoms): from 15 s (12 k-points) to 22 s (18 k-points, spin-polarised) on 16 vCPUs (Intel Xeon), summing to 57 s.", "r²SCAN+rVV10 relaxation, 4 runs (62 atoms): from 12 s (12 k-points, 6 steps) to 72 s (18 k-points, 13 steps) on 16 vCPUs, summing to 1.9 min.", "r²SCAN+rVV10 single point with band energies, 2 runs (62 atoms, 18 k-points): 11 s (bands at 20 k-points) and 38 s (bands at 45 k-points) on 16 vCPUs.", "r²SCAN+rVV10+SOC single point with band energies (62 atoms, 12 k-points, bands at 16 k-points): 16 s on 16 vCPUs (AMD EPYC).", "Together these used 64 vCPU-minutes."]}}